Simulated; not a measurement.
{"material": "amorphous P₀.₆Si₀.₄O₂.₃ on GaN", "family": "amorphous insulators on GaN and silicon carbide", "design": {"channel": "GaN", "host": "P", "guest": "Si", "share": 0.4, "nitrogen": 0}, "what": "one periodic stack of amorphous P₀.₆Si₀.₄O₂.₃ and GaN(0001), with two interfaces", "formula": "Ga120H18N120O94P22Si15", "method": "Quenched from the melt with the learned potential PET-MAD, and partly relaxed in r²SCAN with the channel's inner planes held. The barriers use this stack's line-up, HSE06 edges for the channel, and dielectric-dependent PBE0 edges for the vibrating glass. The channel is two mirrored halves, whose backs are capped with hydrogen and face each other across a gap.", "check_against_measurements": {"summary": "Barriers for holes were compared with 18 photoemission values from three groups, mostly of simple oxides on GaN. A change of insulator within one group's values was 0.63 eV off, against 1.03 eV for predicting no change, but among the metal oxides alone it was hardly better than predicting no change. Barriers for electrons failed the same check (1.6 eV off, no better than no change), and oxynitrides, the interface's own dipole and the other properties are unchecked.", "properties": {"barrier for holes": {"bar": "missed, with an error in a change of 0.63 eV, where 0.5 was allowed and predicting no change gives 1.03", "least_change_taken_as_resolved": "0.65 eV"}}, "failed": {"barrier for electrons": "an error in a change of 1.63 eV, against a bar of 0.50 and 1.60 for predicting no change"}}, "known_limit": "Against 12 measured cases on GaN and SiC, ten of this method's conduction edges were within about 0.8 eV, as often high as low. MgO's was about 3 eV too low, and that of an oxide of Al and Ti 1.5 eV too high. So a change in the barrier for electrons between insulators was no better than predicting none.", "caveats": ["By our own rule, a cell is partly crystallised if its cations' strongest Bragg peak is over half a perfect crystal's. Glassy ones have 0.15 to 0.4 of it, and some lie between.", "The hybrid's gaps of these glasses can miss those of real films by about 2 eV either way. Silica's is 9.9 eV against a measured 8.9 (Afanas'ev and Stesmans, 2000), and MgO's barriers on GaN are 2.3 eV for holes and 0.1 for electrons, against a measured 1.2 and 2.8 (Supardan and colleagues, 2019)."], "quench_ps": 13.8, "partly_crystallised": false, "strongest_bragg_peak_of_the_cations": 0.223, "barriers_ev": {"electrons": null, "holes": null}, "r2scan_gap_at_one_k_point_ev": 0.119, "largest_force_left_ev_angstrom": 0.143, "structure_from_learned_potential": {"lattice_angstrom": [[9.567, 5.524, 0.0], [-9.567, 5.524, 0.0], [0.0, 0.0, 49.87]], "sites_fractional": [["Ga", 0.0022, 0.4957, 0.5622], ["Ga", 0.1602, 0.8233, 0.5601], ["Ga", 0.0101, 0.0037, 0.5626], ["Ga", 0.1737, 0.3373, 0.5612], ["Ga", 0.3346, 0.6708, 0.5624], ["Ga", 0.341, 0.1643, 0.5623], ["Ga", 0.5028, 0.503, 0.5631], ["Ga", 0.6756, 0.8368, 0.5624], ["Ga", 0.5021, 0.9972, 0.5608], ["Ga", 0.6686, 0.3372, 0.5602], ["Ga", 0.8332, 0.6683, 0.5665], ["Ga", 0.8317, 0.1676, 0.5621], ["N", 0.1669, 0.6601, 0.5482], ["N", 0.3308, 0.9917, 0.5499], ["N", 0.1756, 0.1688, 0.5498], ["N", 0.3394, 0.5078, 0.5496], ["N", 0.505, 0.8315, 0.5496], ["N", 0.4999, 0.3348, 0.5492], ["N", 0.6711, 0.6684, 0.5502], ["N", 0.8429, 0.0065, 0.55], ["N", 0.6658, 0.1677, 0.5489], ["N", 0.8385, 0.5045, 0.551], ["N", 0.9975, 0.8324, 0.5502], ["N", 0.0013, 0.3285, 0.5493], ["Ga", 0.1669, 0.6651, 0.5097], ["Ga", 0.3329, 0.999, 0.5103], ["Ga", 0.1678, 0.1668, 0.5105], ["Ga", 0.3349, 0.5018, 0.5105], ["Ga", 0.5006, 0.8321, 0.5104], ["Ga", 0.4994, 0.3339, 0.5103], ["Ga", 0.6677, 0.6667, 0.5111], ["Ga", 0.8349, 0.0011, 0.5106], ["Ga", 0.6668, 0.1668, 0.5099], ["Ga", 0.8349, 0.5021, 0.5111], ["Ga", 0.9982, 0.8326, 0.5108], ["Ga", 0.0001, 0.3325, 0.5103], ["N", 0.0, 0.5, 0.4977], ["N", 0.1667, 0.8333, 0.4977], ["N", 0.0, 0.0, 0.4977], ["N", 0.1667, 0.3333, 0.4977], ["N", 0.3333, 0.6667, 0.4977], ["N", 0.3333, 0.1667, 0.4977], ["N", 0.5, 0.5, 0.4977], ["N", 0.6667, 0.8333, 0.4977], ["N", 0.5, 0.0, 0.4977], ["N", 0.6667, 0.3333, 0.4977], ["N", 0.8333, 0.6667, 0.4977], ["N", 0.8333, 0.1667, 0.4977], ["Ga", 0.0, 0.5, 0.4585], ["Ga", 0.1667, 0.8333, 0.4585], ["Ga", 0.0, 0.0, 0.4585], ["Ga", 0.1667, 0.3333, 0.4585], ["Ga", 0.3333, 0.6667, 0.4585], ["Ga", 0.3333, 0.1667, 0.4585], ["Ga", 0.5, 0.5, 0.4585], ["Ga", 0.6667, 0.8333, 0.4585], ["Ga", 0.5, 0.0, 0.4585], ["Ga", 0.6667, 0.3333, 0.4585], ["Ga", 0.8333, 0.6667, 0.4585], ["Ga", 0.8333, 0.1667, 0.4585], ["N", 0.1667, 0.6667, 0.4456], ["N", 0.3333, 1.0, 0.4456], ["N", 0.1667, 0.1667, 0.4456], ["N", 0.3333, 0.5, 0.4456], ["N", 0.5, 0.8333, 0.4456], ["N", 0.5, 0.3333, 0.4456], ["N", 0.6667, 0.6667, 0.4456], ["N", 0.8333, 1.0, 0.4456], ["N", 0.6667, 0.1667, 0.4456], ["N", 0.8333, 0.5, 0.4456], ["N", 0.0, 0.8333, 0.4456], ["N", 1.0, 0.3333, 0.4456], ["Ga", 0.1667, 0.6667, 0.4064], ["Ga", 0.3333, 1.0, 0.4064], ["Ga", 0.1667, 0.1667, 0.4064], ["Ga", 0.3333, 0.5, 0.4064], ["Ga", 0.5, 0.8333, 0.4064], ["Ga", 0.5, 0.3333, 0.4064], ["Ga", 0.6667, 0.6667, 0.4064], ["Ga", 0.8333, 1.0, 0.4064], ["Ga", 0.6667, 0.1667, 0.4064], ["Ga", 0.8333, 0.5, 0.4064], ["Ga", 0.0, 0.8333, 0.4064], ["Ga", 1.0, 0.3333, 0.4064], ["N", 0.0, 0.5, 0.3935], ["N", 0.1667, 0.8333, 0.3935], ["N", 0.0, 0.0, 0.3935], ["N", 0.1667, 0.3333, 0.3935], ["N", 0.3333, 0.6667, 0.3935], ["N", 0.3333, 0.1667, 0.3935], ["N", 0.5, 0.5, 0.3935], ["N", 0.6667, 0.8333, 0.3935], ["N", 0.5, 0.0, 0.3935], ["N", 0.6667, 0.3333, 0.3935], ["N", 0.8333, 0.6667, 0.3935], ["N", 0.8333, 0.1667, 0.3935], ["Ga", 0.0, 0.5, 0.3543], ["Ga", 0.1667, 0.8333, 0.3543], ["Ga", 0.0, 0.0, 0.3543], ["Ga", 0.1667, 0.3333, 0.3543], ["Ga", 0.3333, 0.6667, 0.3543], ["Ga", 0.3333, 0.1667, 0.3543], ["Ga", 0.5, 0.5, 0.3543], ["Ga", 0.6667, 0.8333, 0.3543], ["Ga", 0.5, 0.0, 0.3543], ["Ga", 0.6667, 0.3333, 0.3543], ["Ga", 0.8333, 0.6667, 0.3543], ["Ga", 0.8333, 0.1667, 0.3543], ["N", 0.1667, 0.6667, 0.3415], ["N", 0.3333, 1.0, 0.3415], ["N", 0.1667, 0.1667, 0.3415], ["N", 0.3333, 0.5, 0.3415], ["N", 0.5, 0.8333, 0.3415], ["N", 0.5, 0.3333, 0.3415], ["N", 0.6667, 0.6667, 0.3415], ["N", 0.8333, 1.0, 0.3415], ["N", 0.6667, 0.1667, 0.3415], ["N", 0.8333, 0.5, 0.3415], ["N", 0.0, 0.8333, 0.3415], ["N", 1.0, 0.3333, 0.3415], ["H", 0.3333, 1.0, 0.321], ["H", 0.1667, 0.1667, 0.321], ["H", 0.3333, 0.5, 0.321], ["H", 0.5, 0.8333, 0.321], ["H", 0.6667, 0.6667, 0.321], ["H", 0.6667, 0.1667, 0.321], ["H", 0.8333, 0.5, 0.321], ["H", 0.0, 0.8333, 0.321], ["H", 1.0, 0.3333, 0.321], ["Ga", 0.998, 0.4988, 0.9989], ["Ga", 0.1626, 0.8371, 0.9974], ["Ga", 0.9978, 0.9956, 0.0034], ["Ga", 0.1542, 0.3221, 0.9963], ["Ga", 0.345, 0.6709, 0.9961], ["Ga", 0.3355, 0.167, 0.999], ["Ga", 0.5055, 0.5053, 0.9984], ["Ga", 0.6737, 0.8374, 0.0061], ["Ga", 0.5005, 0.0008, 0.0005], ["Ga", 0.6683, 0.3334, 0.0022], ["Ga", 0.8335, 0.6609, 0.0002], ["Ga", 0.8307, 0.1659, 0.0038], ["N", 0.1728, 0.6703, 0.0087], ["N", 0.3315, 0.9992, 0.0121], ["N", 0.17, 0.1676, 0.0116], ["N", 0.3283, 0.4949, 0.0086], ["N", 0.4995, 0.8347, 0.0131], ["N", 0.4995, 0.3367, 0.0121], ["N", 0.669, 0.6635, 0.0143], ["N", 0.837, 0.0037, 0.0166], ["N", 0.6638, 0.1649, 0.0143], ["N", 0.834, 0.4965, 0.0141], ["N", 0.9971, 0.8285, 0.0136], ["N", 0.002, 0.3356, 0.0127], ["Ga", 0.1681, 0.6678, 0.0503], ["Ga", 0.3324, 0.9997, 0.0515], ["Ga", 0.1682, 0.1681, 0.0516], ["Ga", 0.3323, 0.4991, 0.0503], ["Ga", 0.4984, 0.8334, 0.0523], ["Ga", 0.4996, 0.3342, 0.0517], ["Ga", 0.6673, 0.6646, 0.0528], ["Ga", 0.8342, 0.0008, 0.0543], ["Ga", 0.6659, 0.1661, 0.0529], ["Ga", 0.8338, 0.4997, 0.0525], ["Ga", 0.9996, 0.8319, 0.0523], ["Ga", 0.0016, 0.3347, 0.0519], ["N", 0.0, 0.5, 0.0649], ["N", 0.1667, 0.8333, 0.0649], ["N", 0.0, 0.0, 0.0649], ["N", 0.1667, 0.3333, 0.0649], ["N", 0.3333, 0.6667, 0.0649], ["N", 0.3333, 0.1667, 0.0649], ["N", 0.5, 0.5, 0.0649], ["N", 0.6667, 0.8333, 0.0649], ["N", 0.5, 0.0, 0.0649], ["N", 0.6667, 0.3333, 0.0649], ["N", 0.8333, 0.6667, 0.0649], ["N", 0.8333, 0.1667, 0.0649], ["Ga", 0.0, 0.5, 0.1042], ["Ga", 0.1667, 0.8333, 0.1042], ["Ga", 0.0, 0.0, 0.1042], ["Ga", 0.1667, 0.3333, 0.1042], ["Ga", 0.3333, 0.6667, 0.1042], ["Ga", 0.3333, 0.1667, 0.1042], ["Ga", 0.5, 0.5, 0.1042], ["Ga", 0.6667, 0.8333, 0.1042], ["Ga", 0.5, 0.0, 0.1042], ["Ga", 0.6667, 0.3333, 0.1042], ["Ga", 0.8333, 0.6667, 0.1042], ["Ga", 0.8333, 0.1667, 0.1042], ["N", 0.1667, 0.6667, 0.117], ["N", 0.3333, 1.0, 0.117], ["N", 0.1667, 0.1667, 0.117], ["N", 0.3333, 0.5, 0.117], ["N", 0.5, 0.8333, 0.117], ["N", 0.5, 0.3333, 0.117], ["N", 0.6667, 0.6667, 0.117], ["N", 0.8333, 1.0, 0.117], ["N", 0.6667, 0.1667, 0.117], ["N", 0.8333, 0.5, 0.117], ["N", 0.0, 0.8333, 0.117], ["N", 1.0, 0.3333, 0.117], ["Ga", 0.1667, 0.6667, 0.1562], ["Ga", 0.3333, 1.0, 0.1562], ["Ga", 0.1667, 0.1667, 0.1562], ["Ga", 0.3333, 0.5, 0.1562], ["Ga", 0.5, 0.8333, 0.1562], ["Ga", 0.5, 0.3333, 0.1562], ["Ga", 0.6667, 0.6667, 0.1562], ["Ga", 0.8333, 1.0, 0.1562], ["Ga", 0.6667, 0.1667, 0.1562], ["Ga", 0.8333, 0.5, 0.1562], ["Ga", 0.0, 0.8333, 0.1562], ["Ga", 1.0, 0.3333, 0.1562], ["N", 0.0, 0.5, 0.1691], ["N", 0.1667, 0.8333, 0.1691], ["N", 0.0, 0.0, 0.1691], ["N", 0.1667, 0.3333, 0.1691], ["N", 0.3333, 0.6667, 0.1691], ["N", 0.3333, 0.1667, 0.1691], ["N", 0.5, 0.5, 0.1691], ["N", 0.6667, 0.8333, 0.1691], ["N", 0.5, 0.0, 0.1691], ["N", 0.6667, 0.3333, 0.1691], ["N", 0.8333, 0.6667, 0.1691], ["N", 0.8333, 0.1667, 0.1691], ["Ga", 0.0, 0.5, 0.2083], ["Ga", 0.1667, 0.8333, 0.2083], ["Ga", 0.0, 0.0, 0.2083], ["Ga", 0.1667, 0.3333, 0.2083], ["Ga", 0.3333, 0.6667, 0.2083], ["Ga", 0.3333, 0.1667, 0.2083], ["Ga", 0.5, 0.5, 0.2083], ["Ga", 0.6667, 0.8333, 0.2083], ["Ga", 0.5, 0.0, 0.2083], ["Ga", 0.6667, 0.3333, 0.2083], ["Ga", 0.8333, 0.6667, 0.2083], ["Ga", 0.8333, 0.1667, 0.2083], ["N", 0.1667, 0.6667, 0.2212], ["N", 0.3333, 1.0, 0.2212], ["N", 0.1667, 0.1667, 0.2212], ["N", 0.3333, 0.5, 0.2212], ["N", 0.5, 0.8333, 0.2212], ["N", 0.5, 0.3333, 0.2212], ["N", 0.6667, 0.6667, 0.2212], ["N", 0.8333, 1.0, 0.2212], ["N", 0.6667, 0.1667, 0.2212], ["N", 0.8333, 0.5, 0.2212], ["N", 0.0, 0.8333, 0.2212], ["N", 1.0, 0.3333, 0.2212], ["H", 0.3333, 1.0, 0.2416], ["H", 0.1667, 0.1667, 0.2416], ["H", 0.3333, 0.5, 0.2416], ["H", 0.5, 0.8333, 0.2416], ["H", 0.6667, 0.6667, 0.2416], ["H", 0.6667, 0.1667, 0.2416], ["H", 0.8333, 0.5, 0.2416], ["H", 0.0, 0.8333, 0.2416], ["H", 1.0, 0.3333, 0.2416], ["O", 0.2936, 0.2363, 0.7987], ["Si", 0.784, 0.9262, 0.6266], ["P", 0.0105, 0.4393, 0.6278], ["O", 0.7329, 0.8713, 0.5972], ["P", 0.2029, 0.7261, 0.6145], ["P", 0.8977, 0.5468, 0.9448], ["O", 0.8865, 0.6831, 0.7035], ["O", 0.6382, 0.1227, 0.7967], ["O", 0.4753, 0.2956, 0.8349], ["P", 0.9425, 0.1186, 0.9554], ["O", 0.92, 0.5706, 0.7956], ["O", 0.7579, 0.4489, 0.8416], ["O", 0.9678, 0.0062, 0.9679], ["O", 0.1993, 0.2064, 0.6358], ["O", 0.8019, 0.8904, 0.8863], ["O", 0.4048, 0.8826, 0.7842], ["O", 0.8054, 0.3475, 0.7649], ["O", 0.8381, 0.6801, 0.6027], ["O", 0.5798, 0.3504, 0.8832], ["Si", 0.0595, 0.8308, 0.9354], ["P", 0.5124, 0.1736, 0.9543], ["O", 0.0188, 0.7478, 0.8412], ["Si", 0.7143, 0.947, 0.7494], ["P", 0.5342, 0.2379, 0.6141], ["O", 0.0297, 0.6738, 0.9305], ["O", 0.7962, 0.8144, 0.6444], ["O", 0.5344, 0.5155, 0.5988], ["O", 0.5502, 0.5954, 0.8046], ["O", 0.474, 0.9586, 0.8351], ["O", 0.1709, 0.9704, 0.862], ["Si", 0.1163, 0.8345, 0.6558], ["O", 0.3956, 0.7896, 0.7385], ["O", 0.5643, 0.1256, 0.8743], ["O", 0.0821, 0.2583, 0.9594], ["P", 0.443, 0.2556, 0.804], ["O", 0.0814, 0.0536, 0.7667], ["Si", 0.1365, 0.1027, 0.7966], ["O", 0.6376, 0.9388, 0.7211], ["O", 0.8249, 0.1367, 0.9676], ["O", 0.6414, 0.7612, 0.9256], ["P", 0.084, 0.0622, 0.627], ["O", 0.5918, 0.1536, 0.6305], ["O", 0.5913, 0.8379, 0.7696], ["O", 0.7868, 0.1621, 0.5993], ["P", 0.1016, 0.5038, 0.8561], ["O", 0.8501, 0.6284, 0.9646], ["O", 0.1758, 0.9285, 0.9117], ["P", 0.9927, 0.9625, 0.7418], ["O", 0.4295, 0.7058, 0.9598], ["O", 0.6588, 0.3401, 0.5973], ["O", 0.426, 0.8901, 0.6928], ["O", 0.7851, 0.5865, 0.7515], ["O", 0.6786, 0.8007, 0.836], ["O", 0.5341, 0.9728, 0.5968], ["O", 0.7936, 0.4572, 0.9251], ["Si", 0.897, 0.5861, 0.8274], ["Si", 0.8692, 0.5142, 0.7663], ["O", 0.8385, 0.0872, 0.8417], ["Si", 0.6088, 0.4174, 0.852], ["O", 0.8344, 0.9031, 0.7499], ["O", 0.0396, 0.1541, 0.8111], ["O", 0.6027, 0.5602, 0.853], ["O", 0.2497, 0.5814, 0.848], ["P", 0.9147, 0.6749, 0.7316], ["P", 0.9588, 0.2114, 0.8269], ["O", 0.4079, 0.1421, 0.5968], ["O", 0.0052, 0.8272, 0.7456], ["O", 0.3186, 0.995, 0.7239], ["P", 0.501, 0.954, 0.8656], ["O", 0.6847, 0.9918, 0.637], ["O", 0.5368, 0.183, 0.9222], ["O", 0.1388, 0.8871, 0.9635], ["O", 0.3161, 0.71, 0.6002], ["P", 0.1874, 0.0366, 0.8911], ["O", 0.1009, 0.3756, 0.6386], ["Si", 0.8193, 0.6849, 0.6345], ["O", 0.0128, 0.4408, 0.597], ["P", 0.3306, 0.9709, 0.6954], ["P", 0.4252, 0.768, 0.7687], ["O", 0.6715, 0.5561, 0.6449], ["P", 0.6534, 0.6549, 0.8259], ["Si", 0.5243, 0.4749, 0.6297], ["O", 0.4906, 0.3107, 0.6344], ["O", 0.0538, 0.4823, 0.8842], ["O", 0.0517, 0.3263, 0.8454], ["O", 0.9942, 0.5975, 0.7428], ["O", 0.119, 0.9674, 0.8137], ["O", 0.9193, 0.8354, 0.927], ["O", 0.3785, 0.8739, 0.8822], ["O", 0.1102, 0.1093, 0.8952], ["O", 0.9617, 0.7068, 0.6491], ["O", 0.8785, 0.3866, 0.6418], ["P", 0.0479, 0.8969, 0.8407], ["O", 0.9447, 0.0635, 0.6295], ["O", 0.8764, 0.0502, 0.9276], ["Si", 0.4814, 0.0115, 0.8045], ["O", 0.7941, 0.1061, 0.7602], ["O", 0.4996, 0.0349, 0.9629], ["O", 0.9624, 0.4775, 0.9629], ["O", 0.6419, 0.2982, 0.9655], ["O", 0.3821, 0.0739, 0.6735], ["O", 0.4867, 0.6994, 0.6999], ["Si", 0.8104, 0.8835, 0.9179], ["Si", 0.7726, 0.9286, 0.8566], ["O", 0.3523, 0.145, 0.8893], ["O", 0.0981, 0.9686, 0.6476], ["O", 0.799, 0.6714, 0.8207], ["O", 0.6315, 0.9437, 0.8686], ["O", 0.1769, 0.8405, 0.6852], ["O", 0.9354, 0.9297, 0.8465], ["O", 0.0912, 0.0203, 0.5981], ["O", 0.557, 0.3457, 0.7863], ["O", 0.8996, 0.2644, 0.8047], ["O", 0.3385, 0.6284, 0.7788], ["O", 0.3806, 0.1803, 0.9611], ["O", 0.2304, 0.3613, 0.5956], ["P", 0.4846, 0.819, 0.7113], ["O", 0.1216, 0.6014, 0.6343], ["Si", 0.2325, 0.3639, 0.6272], ["Si", 0.7816, 0.2115, 0.7806], ["P", 0.6526, 0.0708, 0.615], ["O", 0.3965, 0.0954, 0.804], ["O", 0.1073, 0.7413, 0.5943], ["O", 0.5486, 0.5664, 0.9619], ["O", 0.0039, 0.5247, 0.8367], ["P", 0.5094, 0.1989, 0.8925], ["O", 0.3817, 0.4678, 0.6409], ["P", 0.5704, 0.7116, 0.9541], ["O", 0.6875, 0.8316, 0.9701], ["O", 0.2438, 0.8466, 0.6347], ["O", 0.0336, 0.0381, 0.7167]]}, "structure_after_r2scan": {"lattice_angstrom": [[9.567, 5.524, 0.0], [-9.567, 5.524, 0.0], [0.0, 0.0, 49.87]], "sites_fractional": [["Ga", 0.0007, 0.4964, 0.5626], ["Ga", 0.1597, 0.8249, 0.5607], ["Ga", 0.009, 0.0047, 0.5625], ["Ga", 0.1722, 0.3381, 0.5615], ["Ga", 0.3326, 0.6715, 0.5634], ["Ga", 0.3396, 0.1651, 0.5625], ["Ga", 0.5015, 0.5029, 0.5631], ["Ga", 0.6735, 0.8361, 0.5626], ["Ga", 0.5008, 0.9975, 0.5608], ["Ga", 0.667, 0.3372, 0.5607], ["Ga", 0.8325, 0.6691, 0.5668], ["Ga", 0.8298, 0.168, 0.5626], ["N", 0.1657, 0.6612, 0.5486], ["N", 0.3302, 0.9929, 0.5499], ["N", 0.1751, 0.1704, 0.5498], ["N", 0.3381, 0.5088, 0.5498], ["N", 0.5031, 0.8314, 0.5498], ["N", 0.4991, 0.3351, 0.5491], ["N", 0.6703, 0.6684, 0.5503], ["N", 0.8412, 0.0068, 0.5503], ["N", 0.6648, 0.1681, 0.5489], ["N", 0.8369, 0.5047, 0.5512], ["N", 0.997, 0.8331, 0.5502], ["N", 0.9995, 0.329, 0.5495], ["Ga", 0.1669, 0.6653, 0.5101], ["Ga", 0.3327, 0.9991, 0.5104], ["Ga", 0.1679, 0.1673, 0.5106], ["Ga", 0.3349, 0.5022, 0.5108], ["Ga", 0.5002, 0.8318, 0.5106], ["Ga", 0.4994, 0.3339, 0.5104], ["Ga", 0.6677, 0.6667, 0.5113], ["Ga", 0.8348, 0.0013, 0.5109], ["Ga", 0.6667, 0.167, 0.51], ["Ga", 0.8346, 0.5022, 0.5113], ["Ga", 0.9981, 0.8325, 0.511], ["Ga", 0.9998, 0.3325, 0.5105], ["N", 0.0, 0.5, 0.4977], ["N", 0.1667, 0.8333, 0.4977], ["N", 0.0, 0.0, 0.4977], ["N", 0.1667, 0.3333, 0.4977], ["N", 0.3333, 0.6667, 0.4977], ["N", 0.3333, 0.1667, 0.4977], ["N", 0.5, 0.5, 0.4977], ["N", 0.6667, 0.8333, 0.4977], ["N", 0.5, 0.0, 0.4977], ["N", 0.6667, 0.3333, 0.4977], ["N", 0.8333, 0.6667, 0.4977], ["N", 0.8333, 0.1667, 0.4977], ["Ga", 0.0, 0.5, 0.4585], ["Ga", 0.1667, 0.8333, 0.4585], ["Ga", 0.0, 0.0, 0.4585], ["Ga", 0.1667, 0.3333, 0.4585], ["Ga", 0.3333, 0.6667, 0.4585], ["Ga", 0.3333, 0.1667, 0.4585], ["Ga", 0.5, 0.5, 0.4585], ["Ga", 0.6667, 0.8333, 0.4585], ["Ga", 0.5, 0.0, 0.4585], ["Ga", 0.6667, 0.3333, 0.4585], ["Ga", 0.8333, 0.6667, 0.4585], ["Ga", 0.8333, 0.1667, 0.4585], ["N", 0.1667, 0.6667, 0.4456], ["N", 0.3333, 1.0, 0.4456], ["N", 0.1667, 0.1667, 0.4456], ["N", 0.3333, 0.5, 0.4456], ["N", 0.5, 0.8333, 0.4456], ["N", 0.5, 0.3333, 0.4456], ["N", 0.6667, 0.6667, 0.4456], ["N", 0.8333, 1.0, 0.4456], ["N", 0.6667, 0.1667, 0.4456], ["N", 0.8333, 0.5, 0.4456], ["N", 0.0, 0.8333, 0.4456], ["N", 1.0, 0.3333, 0.4456], ["Ga", 0.1667, 0.6667, 0.4064], ["Ga", 0.3333, 1.0, 0.4064], ["Ga", 0.1667, 0.1667, 0.4064], ["Ga", 0.3333, 0.5, 0.4064], ["Ga", 0.5, 0.8333, 0.4064], ["Ga", 0.5, 0.3333, 0.4064], ["Ga", 0.6667, 0.6667, 0.4064], ["Ga", 0.8333, 1.0, 0.4064], ["Ga", 0.6667, 0.1667, 0.4064], ["Ga", 0.8333, 0.5, 0.4064], ["Ga", 0.0, 0.8333, 0.4064], ["Ga", 1.0, 0.3333, 0.4064], ["N", 0.0, 0.5, 0.3935], ["N", 0.1667, 0.8333, 0.3935], ["N", 0.0, 0.0, 0.3935], ["N", 0.1667, 0.3333, 0.3935], ["N", 0.3333, 0.6667, 0.3935], ["N", 0.3333, 0.1667, 0.3935], ["N", 0.5, 0.5, 0.3935], ["N", 0.6667, 0.8333, 0.3935], ["N", 0.5, 0.0, 0.3935], ["N", 0.6667, 0.3333, 0.3935], ["N", 0.8333, 0.6667, 0.3935], ["N", 0.8333, 0.1667, 0.3935], ["Ga", 0.0, 0.5, 0.3543], ["Ga", 0.1667, 0.8333, 0.3543], ["Ga", 0.0, 0.0, 0.3543], ["Ga", 0.1667, 0.3333, 0.3543], ["Ga", 0.3333, 0.6667, 0.3543], ["Ga", 0.3333, 0.1667, 0.3543], ["Ga", 0.5, 0.5, 0.3543], ["Ga", 0.6667, 0.8333, 0.3543], ["Ga", 0.5, 0.0, 0.3543], ["Ga", 0.6667, 0.3333, 0.3543], ["Ga", 0.8333, 0.6667, 0.3543], ["Ga", 0.8333, 0.1667, 0.3543], ["N", 0.1667, 0.6667, 0.3415], ["N", 0.3333, 1.0, 0.3415], ["N", 0.1667, 0.1667, 0.3415], ["N", 0.3333, 0.5, 0.3415], ["N", 0.5, 0.8333, 0.3415], ["N", 0.5, 0.3333, 0.3415], ["N", 0.6667, 0.6667, 0.3415], ["N", 0.8333, 1.0, 0.3415], ["N", 0.6667, 0.1667, 0.3415], ["N", 0.8333, 0.5, 0.3415], ["N", 0.0, 0.8333, 0.3415], ["N", 1.0, 0.3333, 0.3415], ["H", 0.3333, 1.0, 0.321], ["H", 0.1667, 0.1667, 0.321], ["H", 0.3333, 0.5, 0.321], ["H", 0.5, 0.8333, 0.321], ["H", 0.6667, 0.6667, 0.321], ["H", 0.6667, 0.1667, 0.321], ["H", 0.8333, 0.5, 0.321], ["H", 0.0, 0.8333, 0.321], ["H", 1.0, 0.3333, 0.321], ["Ga", 0.9963, 0.4989, 0.9986], ["Ga", 0.162, 0.8382, 0.9973], ["Ga", 0.9973, 0.9972, 0.0033], ["Ga", 0.1539, 0.3236, 0.9962], ["Ga", 0.3437, 0.6723, 0.9959], ["Ga", 0.3345, 0.1682, 0.9994], ["Ga", 0.5049, 0.5072, 0.9981], ["Ga", 0.6729, 0.8384, 0.0059], ["Ga", 0.4993, 0.0015, 0.0002], ["Ga", 0.6671, 0.3342, 0.0019], ["Ga", 0.8324, 0.6611, 0.0001], ["Ga", 0.8301, 0.167, 0.0034], ["N", 0.1714, 0.6707, 0.0086], ["N", 0.3307, 1.0, 0.0123], ["N", 0.1694, 0.169, 0.0119], ["N", 0.328, 0.4963, 0.0087], ["N", 0.4989, 0.8358, 0.0131], ["N", 0.4992, 0.3388, 0.0122], ["N", 0.6685, 0.6648, 0.0142], ["N", 0.8361, 0.0047, 0.0165], ["N", 0.6632, 0.1656, 0.0141], ["N", 0.833, 0.4968, 0.0142], ["N", 0.9963, 0.8296, 0.0134], ["N", 0.0012, 0.3364, 0.0127], ["Ga", 0.1679, 0.6678, 0.0501], ["Ga", 0.3323, 0.9996, 0.0515], ["Ga", 0.1681, 0.1684, 0.0516], ["Ga", 0.332, 0.4992, 0.0502], ["Ga", 0.4982, 0.8336, 0.0522], ["Ga", 0.4996, 0.3346, 0.0516], ["Ga", 0.6672, 0.6647, 0.0526], ["Ga", 0.8341, 0.001, 0.0542], ["Ga", 0.6658, 0.1662, 0.0528], ["Ga", 0.8336, 0.4996, 0.0525], ["Ga", 0.9994, 0.8319, 0.0522], ["Ga", 0.0014, 0.3348, 0.0518], ["N", 0.0, 0.5, 0.0649], ["N", 0.1667, 0.8333, 0.0649], ["N", 0.0, 0.0, 0.0649], ["N", 0.1667, 0.3333, 0.0649], ["N", 0.3333, 0.6667, 0.0649], ["N", 0.3333, 0.1667, 0.0649], ["N", 0.5, 0.5, 0.0649], ["N", 0.6667, 0.8333, 0.0649], ["N", 0.5, 0.0, 0.0649], ["N", 0.6667, 0.3333, 0.0649], ["N", 0.8333, 0.6667, 0.0649], ["N", 0.8333, 0.1667, 0.0649], ["Ga", 0.0, 0.5, 0.1042], ["Ga", 0.1667, 0.8333, 0.1042], ["Ga", 0.0, 0.0, 0.1042], ["Ga", 0.1667, 0.3333, 0.1042], ["Ga", 0.3333, 0.6667, 0.1042], ["Ga", 0.3333, 0.1667, 0.1042], ["Ga", 0.5, 0.5, 0.1042], ["Ga", 0.6667, 0.8333, 0.1042], ["Ga", 0.5, 0.0, 0.1042], ["Ga", 0.6667, 0.3333, 0.1042], ["Ga", 0.8333, 0.6667, 0.1042], ["Ga", 0.8333, 0.1667, 0.1042], ["N", 0.1667, 0.6667, 0.117], ["N", 0.3333, 1.0, 0.117], ["N", 0.1667, 0.1667, 0.117], ["N", 0.3333, 0.5, 0.117], ["N", 0.5, 0.8333, 0.117], ["N", 0.5, 0.3333, 0.117], ["N", 0.6667, 0.6667, 0.117], ["N", 0.8333, 1.0, 0.117], ["N", 0.6667, 0.1667, 0.117], ["N", 0.8333, 0.5, 0.117], ["N", 0.0, 0.8333, 0.117], ["N", 1.0, 0.3333, 0.117], ["Ga", 0.1667, 0.6667, 0.1562], ["Ga", 0.3333, 1.0, 0.1562], ["Ga", 0.1667, 0.1667, 0.1562], ["Ga", 0.3333, 0.5, 0.1562], ["Ga", 0.5, 0.8333, 0.1562], ["Ga", 0.5, 0.3333, 0.1562], ["Ga", 0.6667, 0.6667, 0.1562], ["Ga", 0.8333, 1.0, 0.1562], ["Ga", 0.6667, 0.1667, 0.1562], ["Ga", 0.8333, 0.5, 0.1562], ["Ga", 0.0, 0.8333, 0.1562], ["Ga", 1.0, 0.3333, 0.1562], ["N", 0.0, 0.5, 0.1691], ["N", 0.1667, 0.8333, 0.1691], ["N", 0.0, 0.0, 0.1691], ["N", 0.1667, 0.3333, 0.1691], ["N", 0.3333, 0.6667, 0.1691], ["N", 0.3333, 0.1667, 0.1691], ["N", 0.5, 0.5, 0.1691], ["N", 0.6667, 0.8333, 0.1691], ["N", 0.5, 0.0, 0.1691], ["N", 0.6667, 0.3333, 0.1691], ["N", 0.8333, 0.6667, 0.1691], ["N", 0.8333, 0.1667, 0.1691], ["Ga", 0.0, 0.5, 0.2083], ["Ga", 0.1667, 0.8333, 0.2083], ["Ga", 0.0, 0.0, 0.2083], ["Ga", 0.1667, 0.3333, 0.2083], ["Ga", 0.3333, 0.6667, 0.2083], ["Ga", 0.3333, 0.1667, 0.2083], ["Ga", 0.5, 0.5, 0.2083], ["Ga", 0.6667, 0.8333, 0.2083], ["Ga", 0.5, 0.0, 0.2083], ["Ga", 0.6667, 0.3333, 0.2083], ["Ga", 0.8333, 0.6667, 0.2083], ["Ga", 0.8333, 0.1667, 0.2083], ["N", 0.1667, 0.6667, 0.2212], ["N", 0.3333, 1.0, 0.2212], ["N", 0.1667, 0.1667, 0.2212], ["N", 0.3333, 0.5, 0.2212], ["N", 0.5, 0.8333, 0.2212], ["N", 0.5, 0.3333, 0.2212], ["N", 0.6667, 0.6667, 0.2212], ["N", 0.8333, 1.0, 0.2212], ["N", 0.6667, 0.1667, 0.2212], ["N", 0.8333, 0.5, 0.2212], ["N", 0.0, 0.8333, 0.2212], ["N", 1.0, 0.3333, 0.2212], ["H", 0.3333, 1.0, 0.2416], ["H", 0.1667, 0.1667, 0.2416], ["H", 0.3333, 0.5, 0.2416], ["H", 0.5, 0.8333, 0.2416], ["H", 0.6667, 0.6667, 0.2416], ["H", 0.6667, 0.1667, 0.2416], ["H", 0.8333, 0.5, 0.2416], ["H", 0.0, 0.8333, 0.2416], ["H", 1.0, 0.3333, 0.2416], ["O", 0.2757, 0.2085, 0.7968], ["Si", 0.7763, 0.9261, 0.6267], ["P", 0.0032, 0.442, 0.6282], ["O", 0.7207, 0.869, 0.5976], ["P", 0.1994, 0.7304, 0.6156], ["P", 0.8877, 0.5414, 0.9447], ["O", 0.8614, 0.6564, 0.7038], ["O", 0.6178, 0.1025, 0.7979], ["O", 0.437, 0.2998, 0.8369], ["P", 0.9437, 0.1229, 0.9552], ["O", 0.8826, 0.5531, 0.7968], ["O", 0.718, 0.4389, 0.8424], ["O", 0.9701, 0.0119, 0.968], ["O", 0.1907, 0.2077, 0.6357], ["O", 0.8107, 0.8863, 0.8867], ["O", 0.3805, 0.8634, 0.7915], ["O", 0.7753, 0.3288, 0.7662], ["O", 0.8346, 0.6835, 0.6029], ["O", 0.5531, 0.3503, 0.8847], ["Si", 0.0538, 0.8267, 0.9352], ["P", 0.5044, 0.1718, 0.9544], ["O", 0.9945, 0.7323, 0.8409], ["Si", 0.6928, 0.9375, 0.75], ["P", 0.5289, 0.2391, 0.6146], ["O", 0.0185, 0.6676, 0.9304], ["O", 0.7906, 0.8163, 0.6446], ["O", 0.5254, 0.5106, 0.5989], ["O", 0.5278, 0.6058, 0.8072], ["O", 0.484, 0.949, 0.84], ["O", 0.1553, 0.9534, 0.8608], ["Si", 0.1097, 0.8391, 0.657], ["O", 0.381, 0.8289, 0.7427], ["O", 0.5723, 0.1402, 0.8751], ["O", 0.0826, 0.263, 0.9593], ["P", 0.4219, 0.2383, 0.8075], ["O", 0.0552, 0.0349, 0.7654], ["Si", 0.1149, 0.0837, 0.7949], ["O", 0.6169, 0.9335, 0.7219], ["O", 0.825, 0.1398, 0.9673], ["O", 0.6376, 0.7664, 0.9256], ["P", 0.0764, 0.0641, 0.6266], ["O", 0.5846, 0.1532, 0.631], ["O", 0.5687, 0.8348, 0.7707], ["O", 0.78, 0.1626, 0.5996], ["P", 0.0661, 0.49, 0.8585], ["O", 0.8378, 0.6203, 0.9648], ["O", 0.1627, 0.9188, 0.9106], ["P", 0.9642, 0.9416, 0.7409], ["O", 0.4272, 0.7107, 0.9598], ["O", 0.6536, 0.3392, 0.5976], ["O", 0.4207, 0.9347, 0.6972], ["O", 0.7527, 0.565, 0.7516], ["O", 0.6669, 0.8084, 0.8387], ["O", 0.5272, 0.9751, 0.597], ["O", 0.7827, 0.4513, 0.9253], ["Si", 0.8635, 0.5697, 0.8287], ["Si", 0.8357, 0.4946, 0.7675], ["O", 0.8443, 0.0948, 0.8439], ["Si", 0.5744, 0.4178, 0.8535], ["O", 0.8066, 0.8858, 0.7493], ["O", 0.0247, 0.1423, 0.8095], ["O", 0.5769, 0.5645, 0.8555], ["O", 0.2104, 0.5997, 0.8533], ["P", 0.885, 0.652, 0.7323], ["P", 0.9563, 0.2111, 0.8261], ["O", 0.4018, 0.1447, 0.5973], ["O", 0.9738, 0.8053, 0.7458], ["O", 0.2845, 0.0179, 0.7255], ["P", 0.517, 0.966, 0.8705], ["O", 0.6775, 0.9921, 0.6373], ["O", 0.5209, 0.1821, 0.9225], ["O", 0.136, 0.881, 0.9631], ["O", 0.3118, 0.7132, 0.6011], ["P", 0.1772, 0.0256, 0.8893], ["O", 0.0923, 0.377, 0.639], ["Si", 0.8148, 0.6869, 0.6349], ["O", 0.0054, 0.4421, 0.5974], ["P", 0.3056, 0.9925, 0.6976], ["P", 0.4032, 0.7689, 0.7703], ["O", 0.6652, 0.5589, 0.6447], ["P", 0.6318, 0.6594, 0.8283], ["Si", 0.5173, 0.4749, 0.63], ["O", 0.4869, 0.3121, 0.635], ["O", 0.0049, 0.4271, 0.8845], ["O", 0.062, 0.3359, 0.8409], ["O", 0.9637, 0.5771, 0.7446], ["O", 0.0984, 0.9482, 0.8121], ["O", 0.9123, 0.833, 0.9293], ["O", 0.4023, 0.8933, 0.8892], ["O", 0.1067, 0.1048, 0.8933], ["O", 0.9565, 0.7092, 0.6496], ["O", 0.8705, 0.3909, 0.6418], ["P", 0.0311, 0.8832, 0.8396], ["O", 0.9366, 0.0646, 0.6282], ["O", 0.8791, 0.0534, 0.9275], ["Si", 0.4688, 0.9977, 0.8102], ["O", 0.7791, 0.0955, 0.7612], ["O", 0.4937, 0.0336, 0.9628], ["O", 0.9539, 0.4735, 0.9629], ["O", 0.6342, 0.2959, 0.9656], ["O", 0.3468, 0.0884, 0.6745], ["O", 0.4224, 0.7059, 0.7021], ["Si", 0.8097, 0.885, 0.9183], ["Si", 0.7775, 0.935, 0.8582], ["O", 0.3427, 0.1236, 0.887], ["O", 0.087, 0.9679, 0.6466], ["O", 0.7731, 0.6668, 0.8228], ["O", 0.6515, 0.9635, 0.8741], ["O", 0.1627, 0.8475, 0.687], ["O", 0.9267, 0.9273, 0.8453], ["O", 0.0874, 0.0245, 0.5977], ["O", 0.5403, 0.3206, 0.7901], ["O", 0.8815, 0.2522, 0.805], ["O", 0.3145, 0.621, 0.7743], ["O", 0.3729, 0.1779, 0.9618], ["O", 0.2218, 0.3664, 0.5962], ["P", 0.4542, 0.8381, 0.7142], ["O", 0.1153, 0.6033, 0.6346], ["Si", 0.2245, 0.3661, 0.6278], ["Si", 0.7604, 0.1963, 0.7819], ["P", 0.6461, 0.0713, 0.6153], ["O", 0.3871, 0.0842, 0.8141], ["O", 0.1074, 0.7494, 0.5951], ["O", 0.545, 0.5704, 0.9617], ["O", 0.9577, 0.498, 0.8393], ["P", 0.4994, 0.1988, 0.8925], ["O", 0.3752, 0.4688, 0.6412], ["P", 0.5675, 0.7158, 0.9539], ["O", 0.6856, 0.8354, 0.9699], ["O", 0.239, 0.848, 0.6364], ["O", 0.0016, 0.0108, 0.7151]]}, "definitions": "The barrier for holes is the channel's valence edge less the insulator's, and that for electrons is the insulator's conduction edge less the channel's. By our own rule, the glass's valence edge passes over one filled level for every 20 anions, which in oxides usually puts it 0.2 to 0.7 eV under the highest, and with nitrogen can put it further. Its conduction edge passes over up to as many empty levels that are spread over fewer than ten atoms.", "notes_on_the_results": {"why_null": "Most of this design's stacks have no gap, so charge can cross their interfaces and pin the line-up. The mean barriers are left null, as are those of each stack with no gap."}, "run_times": ["r²SCAN and HSE06 on the channel's crystal (4 atoms): 11 s on 16 vCPUs (Intel Xeon).", "melt, quench and vibrations of the glass with PET-MAD, 6 runs (109 atoms): 1,825 to 2,871 s each on 4 vCPUs (AMD EPYC).", "r²SCAN relaxation of the glass in the DFT code, 5 runs (109 atoms): 256 to 738 s each on 16 vCPUs (Intel Xeon).", "levels of the glass in the DFT code, once with HSE06 and twice with dielectric-dependent PBE0, 5 runs (109 atoms): 315 to 502 s each on 16 vCPUs (Intel Xeon).", "r²SCAN relaxation of the glass in the DFT code, with no result: 1,311 s on 16 vCPUs (Intel Xeon).", "melt and quench of the insulator on the channel with PET-MAD, 10 runs (299 atoms): 654 to 2,004 s each on 16 vCPUs (AMD EPYC, Intel Xeon).", "r²SCAN relaxation of the stack in the DFT code, 10 runs (389 atoms): 592 to 1,245 s each on 16 vCPUs (Intel Xeon)."]}